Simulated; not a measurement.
{"formula": "InAlP2", "space_group": "I-42d", "property": "point defect", "of": {"defect": "Si on Al's site"}, "method": {"name": "DD-RSH-CAM supercell at one k-point, with the atoms held where r²SCAN left them after a search in PBEsol, and corrected for its size", "program": "VASP 6.6.1, with our DFT code for the band gap and the permittivities, and pydefect 0.10.1 for the correction", "known_error": "Seventeen donors' levels were 0.19 eV from measured ones on average, but the six deeper than 0.1 eV were 0.4 off and the worst 1.7."}, "notes": ["Charges from +1 to −1 were calculated, in a supercell of 48 atoms whose images lie 10.6 Å apart. There, at one mean-value k-point, away from Γ, VASP relaxed eight defect structures with PBEsol, and then, with r²SCAN, the best at each charge that the defect held. A relaxation stops, often at its first step in the second functional, once it is predicted to gain under 4 meV more in the first or 8 meV in the second, and that gain is counted. One that runs out of steps may have up to 50 meV left. The size correction (after Kumagai and Oba) uses a static permittivity of 10.9 to 11.1 by axis.", "The remaining notes are on the crystal's structure and ground state.", "The gap in r²SCAN is typically 20 to 30% too narrow, by our tests."], "caution": "Some of these results are doubtful; see the notes after them.", "values": {"stable_charges": null, "transition_levels": null}, "structure": {"cell": {"a": 5.691, "c": 11.327}, "sites": [["In", "4a", 0, 0, 0], ["Al", "4b", 0, 0, 0.5], ["P", "8d", 0.2773, 0.25, 0.125]], "relaxed_in": "r²SCAN", "starting_structure": "a calculated one from the Alexandria database"}, "ground_state": {"method": "r²SCAN", "program": "our DFT code", "energy_above_hull_meV_per_atom": 0, "magnetic_order": "none"}, "notes_on_the_results": {"notes": ["VASP then ran DD-RSH-CAM on three of the defect's structures and on the perfect cell, with the atoms held. Those are the states that were stable in r²SCAN or might become so, and the hybrid hasn't tested any other charge. The valence-band top is the perfect cell's highest level, moved by r²SCAN's step from its k-point to the true top, and the gap of 2.5 eV is DD-RSH-CAM's by our DFT code. DD-RSH-CAM's share of exact exchange falls from 100% at short range to 12% at long range, which is the inverse of the crystal's electronic permittivity, and is half way between at 0.4 Å.", "Its levels in DD-RSH-CAM aren't settled, since at a charge of 0 a carrier has a wide orbital, which in so small a cell gains up to 0.2 eV too much by exchange with itself.", "Counting from the valence-band top, the study from r²SCAN's energies, in HSE06's gap of 2.4 eV, has (+1/0) not settled.", "These further numbers aren't settled. By DD-RSH-CAM's own states, at +1, 0 and −1, (+1/0) lies 0.05 eV below the conduction-band bottom. The energy of an electron in a wide orbital depends on the cell. At its one k-point, the perfect crystal's lowest empty level lies 0.51 eV above the conduction-band bottom, and the electron gains up to 0.21 eV by exchange with itself."]}, "run_times": {"this_property": ["Our DFT code, r²SCAN DFPT permittivity and Born charges with their ground state (8 atoms, 75 k-points, 7×7×7 k-mesh for the density and further k-points of its own for the field's response): 58 s on 4 vCPUs (AMD EPYC).", "Our DFT code, RPA@r²SCAN dielectric matrix at one q-point with its ground state (8 atoms, 4 k-points, 765 empty bands, 150 eV screening cutoff): 10 s on 16 vCPUs (AMD EPYC).", "Our DFT code, DD-RSH-CAM single point (8 atoms, 75 k-points): 18 s on 16 vCPUs (AMD EPYC).", "Our DFT code, DD-RSH-CAM's screened stand-in single point with band energies (8 atoms, 75 k-points, bands at 3 k-points): 39 s on 16 vCPUs (AMD EPYC).", "Our DFT code, r²SCAN single point (8 atoms, 75 k-points): 5 s on 4 vCPUs (AMD EPYC).", "Our DFT code, HSE06 single point with band energies (8 atoms, 75 k-points, bands at 3 k-points): 38 s on 16 vCPUs (AMD EPYC).", "Our DFT code, r²SCAN single point with band energies (8 atoms, 5×5×5 k-mesh, bands at 4 k-points): 6 s on 4 vCPUs (AMD EPYC).", "Our DFT code, r²SCAN DFPT Γ-point phonons, permittivity and Born charges with their ground state (8 atoms, 75 k-points, 7×7×7 k-mesh for the density and further k-points of its own for the field's response): 26 s on 16 vCPUs (AMD EPYC).", "pydefect, finite-size charge corrections, 16 runs: 2 to 3 s each on 4 vCPUs, summing to 35 s.", "Its runs, timed or not, include those on the perfect crystal, and the semilocal search for the defect's structures."]}}